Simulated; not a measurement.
{"material": "amorphous Si₅₂C₄₈ at 2.343 g/cm³", "family": "covalent amorphous films", "design": {"base": "Si", "second": "C", "second_percent": 48, "third": null, "third_percent": 0, "fourth": null, "fourth_percent": 0, "packing": 91}, "nominal_atomic_percent": {"C": 48.0, "Si": 52.0}, "method": "One cell of this glass, which learned potentials quenched from the melt and DFT then relaxed. One cell's values scatter about the glass's. Springs hindered gas molecules from forming while it was hot, and where there is Si they also hinder any O from bonding to C or H. The density is an input. So fast a quench leaves far more dangling bonds than a real film has, and the composition may really crystallise or unmix. VASP then calculated the cells in r²SCAN+rVV10 at one k-point, without spin. A cell counts as relaxed if no force is over 0.15 eV/Å. A learned potential proposes how the ions follow a strain or a field, and directions in which it slides are pinned. That can leave one cell's modulus a fifth too high. The moduli are Voigt's averages, an upper bound. Neighbours are counted within 0.4 Å of the sum of their covalent radii but not across four-membered rings, and their means are over the atoms other than hydrogen. The mean bond length averages each kind of bond's median, and leaves out bonds to hydrogen. The formation energy is from the elements' crystals and molecules, whose runs had their own cutoff and k-meshes, with no correction. The electrons' responses are plain r²SCAN's. The spectrum is of independent electrons on a finer mesh, with the empty bands raised by HSE06's shift. The index is at 633 nm, from ε∞ in a finite field, with that spectrum's dispersion. A defect's absorption can pull a cell's index below √ε∞.", "check_against_measurements": {"summary": "Against measurements on deposited films, at their measured densities, this method's mean error, and its root-mean-square error in a change, were: Young's modulus 15% high and 31% (9 cases, and 4 with no value); index 31% high and 76% (10 cases, and 7 with no value); dielectric constant κ 4% low and 23% (13 cases, and 1 with no value). Over amorphous materials of all sorts, they were 1% high and 2% for 50 bond lengths, and 1% high and 13% for 53 coordination numbers. The index did no better than predicting no change. No formation energy or thermal conductivity was compared.", "properties": {"Young's modulus": {"bar": "missed, with an error in a change of 31%, against a bar of 22% and 143% for predicting no change", "least_change_taken_as_resolved": "37%"}, "dielectric constant κ": {"bar": "missed, with an error in a change of 23%, against a bar of 15% and 40% for predicting no change", "least_change_taken_as_resolved": "27%"}, "mean bond length": {"bar": "missed, with an error in a change of 2.7% among films, against a bar of 2% and 22% for predicting no change", "least_change_taken_as_resolved": "4%"}, "mean coordination number": {"bar": "missed, with an error in a change of 13% (15% among films), against a bar of 10% and 69% for predicting no change", "least_change_taken_as_resolved": "17%"}}, "failed": {"refractive index": "an error in a change of 76%, against a bar of 3.5% and 18% for predicting no change"}}, "atoms_in_the_cell": {"C": 48, "Si": 52}, "density_g_per_cm3": 2.343, "youngs_modulus_gpa": 190.966, "mean_coordination": 3.78, "mean_bond_length_angstrom": 1.949, "formation_energy_ev_per_atom": 0.33, "pressure_gpa": -10.264, "bulk_modulus_gpa": 94.045, "shear_modulus_gpa": 82.202, "failures": [], "structure_from_the_learned_potential": {"cubic_cell_side_angstrom": 11.302, "positions_angstrom": {"C": [[2.563, 6.259, 3.221], [8.385, 3.955, 9.334], [2.947, 3.161, 10.995], [11.144, 8.891, 10.923], [2.824, 0.802, 1.514], [6.646, 9.828, 2.801], [9.383, 9.872, 4.393], [9.765, 7.096, 5.799], [2.615, 9.682, 10.399], [2.529, 10.927, 5.032], [0.117, 6.52, 1.966], [0.008, 0.641, 3.375], [8.962, 1.421, 5.473], [5.184, 4.276, 8.513], [6.912, 8.138, 5.333], [10.869, 4.588, 4.107], [5.677, 10.627, 5.84], [8.213, 10.432, 7.17], [9.25, 4.348, 1.337], [0.145, 0.4, 0.266], [1.264, 9.411, 2.444], [6.938, 1.866, 7.616], [2.49, 4.29, 8.209], [8.681, 7.054, 3.084], [3.654, 11.241, 2.157], [9.183, 2.811, 6.219], [9.706, 6.322, 10.94], [3.908, 1.68, 7.071], [1.439, 5.887, 10.57], [2.997, 10.114, 7.638], [5.736, 9.127, 10.211], [6.947, 6.76, 9.608], [0.078, 10.882, 6.311], [4.295, 7.325, 0.54], [0.782, 8.276, 7.92], [4.42, 6.291, 5.996], [1.459, 7.857, 5.218], [11.075, 5.26, 7.274], [7.418, 5.429, 6.971], [1.462, 1.213, 8.784], [9.961, 1.209, 8.623], [0.861, 2.296, 6.218], [3.84, 7.176, 8.787], [9.351, 9.808, 1.806], [0.788, 3.34, 1.846], [11.272, 3.534, 10.183], [4.074, 8.53, 3.738], [8.483, 10.628, 10.394]], "Si": [[10.702, 8.877, 9.075], [9.268, 6.085, 7.335], [3.777, 7.261, 2.311], [9.583, 10.864, 5.92], [3.711, 4.165, 9.707], [0.099, 7.003, 0.06], [1.118, 7.656, 3.122], [8.116, 4.266, 5.718], [0.978, 0.703, 5.043], [1.182, 9.95, 0.311], [5.753, 9.296, 4.36], [9.914, 10.345, 0.187], [7.198, 0.578, 6.391], [1.322, 3.97, 0.108], [1.496, 9.627, 6.364], [3.327, 6.322, 10.441], [10.803, 10.105, 3.044], [10.237, 3.484, 2.557], [0.8, 4.812, 8.909], [6.707, 9.32, 6.846], [6.945, 4.974, 8.794], [2.728, 11.213, 9.182], [0.265, 7.078, 6.5], [9.537, 4.361, 10.757], [9.531, 1.448, 3.622], [10.949, 3.731, 5.935], [4.211, 9.18, 11.261], [0.939, 1.358, 1.827], [3.892, 5.556, 7.634], [6.814, 10.445, 10.86], [0.998, 5.029, 2.831], [6.189, 6.574, 6.024], [5.68, 7.988, 8.749], [9.439, 5.792, 4.4], [8.323, 10.752, 3.036], [6.344, 7.583, 11.261], [8.718, 8.167, 4.708], [9.56, 6.115, 1.589], [2.834, 10.063, 3.428], [8.605, 2.529, 8.162], [5.333, 2.574, 7.683], [0.139, 1.008, 7.48], [2.321, 2.501, 7.493], [3.405, 1.491, 11.149], [2.544, 8.589, 8.656], [8.896, 7.095, 9.472], [0.024, 1.634, 9.949], [9.19, 10.761, 8.734], [3.206, 7.147, 4.844], [3.903, 11.236, 6.362], [5.389, 10.566, 1.519], [7.907, 8.406, 1.974]]}}, "structure_relaxed_by_dft": {"cubic_cell_side_angstrom": 11.302, "positions_angstrom": {"C": [[2.565, 6.264, 3.221], [8.397, 3.98, 9.33], [2.943, 3.18, 10.993], [11.135, 8.884, 10.926], [2.82, 0.822, 1.54], [6.647, 9.844, 2.788], [9.393, 9.872, 4.382], [9.777, 7.109, 5.806], [2.601, 9.696, 10.383], [2.522, 10.92, 5.038], [0.126, 6.528, 1.981], [11.291, 0.642, 3.372], [8.966, 1.418, 5.494], [5.184, 4.263, 8.501], [6.931, 8.13, 5.308], [10.843, 4.583, 4.115], [5.685, 10.617, 5.843], [8.218, 10.409, 7.158], [9.296, 4.339, 1.336], [0.136, 0.392, 0.263], [1.287, 9.426, 2.427], [6.934, 1.865, 7.587], [2.483, 4.287, 8.186], [8.651, 7.038, 3.078], [3.69, 11.272, 2.178], [9.195, 2.804, 6.24], [9.712, 6.327, 10.978], [3.902, 1.674, 7.063], [1.432, 5.889, 10.566], [3.005, 10.11, 7.635], [5.71, 9.168, 10.176], [6.913, 6.756, 9.636], [0.078, 10.869, 6.313], [4.306, 7.33, 0.533], [0.795, 8.242, 7.95], [4.432, 6.278, 5.98], [1.473, 7.896, 5.225], [11.065, 5.26, 7.273], [7.402, 5.461, 7.0], [1.458, 1.222, 8.781], [9.955, 1.187, 8.634], [0.861, 2.29, 6.208], [3.852, 7.165, 8.77], [9.351, 9.784, 1.814], [0.805, 3.342, 1.873], [11.256, 3.537, 10.194], [4.085, 8.533, 3.733], [8.476, 10.617, 10.394]], "Si": [[10.751, 8.865, 9.073], [9.276, 6.092, 7.329], [3.794, 7.269, 2.317], [9.596, 10.858, 5.913], [3.707, 4.172, 9.695], [0.124, 7.008, 0.07], [1.138, 7.675, 3.134], [8.043, 4.231, 5.767], [0.956, 0.7, 5.036], [1.165, 9.968, 0.309], [5.762, 9.305, 4.355], [9.907, 10.331, 0.195], [7.209, 0.546, 6.38], [1.314, 3.976, 0.113], [1.531, 9.664, 6.313], [3.342, 6.326, 10.442], [10.809, 10.103, 3.032], [10.261, 3.463, 2.588], [0.798, 4.809, 8.905], [6.719, 9.284, 6.835], [6.923, 4.984, 8.809], [2.707, 11.203, 9.162], [0.276, 7.094, 6.489], [9.564, 4.379, 10.765], [9.515, 1.444, 3.628], [10.954, 3.718, 5.931], [4.197, 9.198, 11.247], [0.948, 1.336, 1.831], [3.893, 5.539, 7.621], [6.792, 10.487, 10.842], [1.0, 5.043, 2.857], [6.202, 6.576, 5.994], [5.669, 7.98, 8.734], [9.392, 5.782, 4.429], [8.318, 10.759, 3.02], [6.31, 7.623, 11.261], [8.739, 8.178, 4.706], [9.572, 6.138, 1.611], [2.862, 10.091, 3.421], [8.609, 2.513, 8.163], [5.318, 2.573, 7.662], [0.14, 1.002, 7.476], [2.311, 2.493, 7.494], [3.426, 1.523, 11.199], [2.567, 8.572, 8.635], [8.842, 7.036, 9.508], [0.016, 1.618, 9.961], [9.169, 10.741, 8.728], [3.215, 7.168, 4.843], [3.906, 11.227, 6.357], [5.37, 10.565, 1.517], [7.875, 8.407, 1.971]]}}, "run_times": ["melt and quenches on learned NEPs in LAMMPS, and an anneal on PET-MAD-S 1.6, 6 runs (100 atoms): 2,291 to 4,626 s each on 4 vCPUs (AMD EPYC, Intel Xeon).", "r²SCAN+rVV10 relaxation in VASP, 6 runs (100 atoms): 429 to 1,365 s each on 16 vCPUs (AMD EPYC).", "r²SCAN response to a field in VASP, 3 runs (100 atoms): 940 to 1,481 s each on 16 vCPUs (AMD EPYC, Intel Xeon).", "a step, with no result: 10,833 s on 16 vCPUs (AMD EPYC).", "r²SCAN+rVV10 elastic constants in VASP, 6 runs (100 atoms): 565 to 2,413 s each on 16 vCPUs (AMD EPYC, Intel Xeon).", "HSE06 levels in VASP, 4 runs (100 atoms): 91 to 1,479 s each on 16 vCPUs (AMD EPYC, Intel Xeon).", "r²SCAN optical spectrum in VASP, 4 runs (100 atoms): 304 to 652 s each on 16 vCPUs (AMD EPYC).", "r²SCAN+rVV10 force constants in VASP, 2 runs (100 atoms): 458 to 552 s each on 16 vCPUs (Intel Xeon).", "r²SCAN response to a field in VASP, with no result: 96 s on 16 vCPUs (AMD EPYC)."]}